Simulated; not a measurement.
{"formula": "Sr3PuO6", "space_group": "R-3", "property": "relaxed structure and formation energy", "method": {"name": "r²SCAN", "program": "dft", "known_error": "On compounds of Pa to Cm in our tests, with or without rVV10, it missed over 50 measured formation enthalpies by 0.07 to 0.08 eV per atom and 147 volumes by 2.2% on average."}, "notes": ["A learned potential took the relaxation's first steps, and DFT finished it. No distortion of lower symmetry was looked for, except any that an order of spins or orbitals brings, so the crystal may be unstable against one.", "The values with spin–orbit coupling rest on a further run, with no atom moved and the spins started along c. All the others leave it out. With Pa to Cm we haven't tested the coupling's effect on the formation energy against measurement, and it can differ much between functionals and between programs.", "The hull is built from a list of measured and predicted phases of these elements, in the same method. Most of those were relaxed by a learned potential and then loosely by DFT, which in a few left the potential's cell as it was.", "In our tests the cohesive energies of Th to Cm missed by up to 1 eV per atom.", "The density takes Pu's mass number as 244.", "A label such as Pu1 counts that element's sites, in the structure's order.", "A partly filled 5f shell has several states in r²SCAN, and a calculation can end in one that is up to 0.1 eV per atom above the lowest, with another gap and another ranking of the magnetic orders.", "The moments on plutonium are the spins alone, without the orbital moment, which opposes the spin and is usually as large or larger. The real moments on plutonium, and their order, may be quite different, or they may vanish.", "Plutonium has no stable isotope, so this crystal is radioactive.", "r²SCAN can choose the wrong magnetic order, or give one to a crystal that really has none."], "caution": "Some of these results are doubtful; see the notes after them.", "structure": {"cell": {"a": 10.051, "c": 11.853}, "sites": [["Sr", "18f", 0.0379, 0.2678, 0.2101], ["Pu", "3a", 0, 0, 0], ["Pu", "3b", 0, 0, 0.5], ["O", "18f", 0.0255, 0.1742, 0.8929], ["O", "18f", 0.0283, 0.1891, 0.4082]], "relaxed_in": "r²SCAN", "before_relaxation": {"source": "a calculated one from the Alexandria database", "space_group": "R-3", "cell": {"a": 10.131, "c": 11.937}, "sites": [["Sr", "18f", 0.0382, 0.2675, 0.2098], ["Pu", "3a", 0, 0, 0], ["Pu", "3b", 0, 0, 0.5], ["O", "18f", 0.0258, 0.1748, 0.8937], ["O", "18f", 0.0295, 0.189, 0.4079]]}}, "values": {"formation_energy_eV_per_atom": -3.073, "energy_above_hull_meV_per_atom": 0, "cohesive_energy_eV_per_atom": 5.64, "band_gap_eV": 0.96, "gap_is_direct": true, "least_direct_gap_eV": 0.96, "density_g_per_cm3": 5.79, "volume_Å3_per_atom": 17.28, "magnetic_order": "ferromagnetic", "kind_of_order_is_decided_in_this_method": false, "net_moment_μB_per_formula_unit": 2.0, "formation_energy_with_spin_orbit_eV_per_atom": -3.124, "band_gap_with_spin_orbit_eV": 0.87, "dimensions_of_bonding": 3, "is_polar": false, "nearest_neighbours_Å": {"Pu–O": 2.07, "Sr–O": 2.46}, "neighbours": {"Sr": "6 O at 2.46 to 2.62 Å", "Pu1": "6 O at 2.07 Å [PuO₆ octahedron, angles 86 to 94°]", "Pu2": "6 O at 2.08 Å [PuO₆ octahedron, angles 85 to 95°]", "O1": "1 Pu at 2.07 Å and 3 Sr (1 at 2.47, 1 at 2.52 and 1 at 2.54 Å)", "O2": "1 Pu at 2.08 Å and 3 Sr (1 at 2.46, 1 at 2.51 and 1 at 2.62 Å)"}, "shortest_distances_of_other_pairs_Å": {"Sr–Pu": 3.54, "Sr–Sr": 3.68}, "lowest_mixture_of_other_formulas": [{"formula": "Sr2PuO5", "space_group": "P2_1/c", "share_of_atoms": 0.8, "formation_energy_eV_per_atom": -3.071, "structure_is_by_analogy": true}, {"formula": "SrO", "space_group": "Fm-3m", "share_of_atoms": 0.2, "formation_energy_eV_per_atom": -2.976, "structure_is_from": "the Materials Project"}], "energy_above_that_mixture_meV_per_atom": -20}, "measured": ["Measured on Sr3PuO6 (phase not stated): formation enthalpy -3042.1 kJ/mol, or -3.1529 eV/atom (single crystal, 298.15 K).", "Measured on Sr3PuO6 (phase not stated): formation enthalpy -3042.1 kJ/mol (single crystal, 298.15 K)."], "notes_on_the_results": {"notes": ["The lowest orders that were compared lie within 1 meV per magnetic atom of each other, so in this method the crystal would order only below about 10 K, if at all, unless other pairs of spins couple more strongly.", "Through its 6 O, Sr shares edges with 4 Sr and 2 Pu, and corners with 4 Sr (Sr–O–Sr 113 to 119°) and 2 Pu. Through its 6 O, each Pu shares edges with 6 Sr, and corners with 6 Sr.", "The formation energy is relative to fcc Sr (ferromagnetic in r²SCAN, unlike the real metal; the moments lower that metal by about 8 meV per Sr atom), distorted δ-Pu (not its usual form, antiferromagnetic in r²SCAN, unlike the real metal) and O₂ molecules.", "Another structure of this formula, one built by analogy with a form of Sr₃UO₆, in space group P2_1/c, lies 3 meV per atom above the crystal, which counts as a tie, and its volume is about 8% smaller.", "The relaxed crystal is itself among the listed phases, one from Alexandria.", "The magnetic order is undecided, since the lowest states are too close to rank with confidence.", "A distortion to a lower symmetry shifts atoms by up to 0.01 Å, which is averaged out in the structure that is given.", "The band gap is direct, at the zone-boundary point k = (0.5, 0, 0.5). Both edges of the gap belong to the majority spin. The conduction bands are as low at the zone-boundary point k = (0.5, 0.5, 0), to within 0.01 eV. r²SCAN puts the filled 5f levels of plutonium too high and the empty ones too low, so the real gap may be much wider than r²SCAN's, as it was by 1.5 to 2 eV in our tests of three dioxides. Here k is in the reciprocal axes of the conventional cell."]}, "run_times": {"relaxation_and_ground_state": ["The learned potential PET-OMat, first guess at the structure, which DFT may not use (20 atoms): 15 s on 4 vCPUs (AMD EPYC).", "r²SCAN single point, 7 runs (20 atoms): from 23 s (54 k-points, light settings) to 3.8 min (126 k-points, spin-polarised) on 4 vCPUs, summing to 12 min.", "r²SCAN single point (20 atoms, 32 k-points, spin-polarised): 6 s on one H100 GPU.", "r²SCAN single point, 31 runs (spin-polarised): from 10 s (20 atoms, 54 k-points, light settings) to 13 min (80 atoms, 32 k-points) on 16 vCPUs, summing to 78 min.", "r²SCAN single point (80 atoms, 16 k-points, spin-polarised, light settings): 25 min on 32 vCPUs (Intel Xeon).", "r²SCAN relaxation, 2 runs (20 atoms, spin-polarised): 5.8 min (112 k-points, 5 steps) and 17 min (54 k-points, 12 steps) on 4 vCPUs (Intel Xeon 6975P-C).", "r²SCAN relaxation, 3 runs (spin-polarised): from 12 min (40 atoms, 18 k-points, 6 steps) to 97 min (80 atoms, 32 k-points, 8 steps) on 16 vCPUs (Intel Xeon), summing to 2.2 h.", "r²SCAN single point with band energies (20 atoms, 126 k-points, bands at 216 k-points, spin-polarised): 99 s on 16 vCPUs (AMD EPYC 9R45).", "r²SCAN single point with band energies, 2 runs (20 atoms, spin-polarised): 2.3 min (36 k-points, bands at 16 k-points) and 9.9 min (126 k-points, bands at 37 k-points) on 4 vCPUs (Intel Xeon).", "r²SCAN+SOC single point with band energies (20 atoms, 36 k-points, bands at 16 k-points): 6.8 min on 16 vCPUs (Intel Xeon).", "Together these used 75 vCPU-hours and 6 s of an H100."]}}